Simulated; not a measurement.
{"formula": "La3BeScS7", "space_group": "P6_3", "property": "elastic stiffness", "method": {"name": "r²SCAN, from the stresses under strains of about 1% with the atoms relaxed, at 0 K", "program": "dft", "known_error": "In our tests of r²SCAN on semiconductors and insulators without moments, the bulk modulus was typically 6% from the measured one (167 crystals), and the shear modulus 4%, mostly too high (57)."}, "notes": ["The constants are the independent ones, in Voigt's notation, with x along a and y in the plane of a and b.", "The first three moduli are a polycrystal's, as Hill's means of Reuss's and Voigt's bounds, and they give the sound speeds and the Debye temperature. The hydrostatic bulk modulus is a single crystal's, in the limit of zero pressure. The minimum conductivity is Cahill's estimate of what vibrations alone would carry in the same solid fully disordered, at high temperature, and isn't the crystal's.", "An elastically stable crystal can still have unstable vibrations.", "The remaining notes are on the crystal's structure and ground state.", "The gap in r²SCAN is typically 20 to 30% too narrow, by our tests."], "values": {"bulk_modulus_GPa": 57.0, "shear_modulus_GPa": 32.4, "young_modulus_GPa": 81.8, "poisson_ratio": 0.26, "elastically_stable": true, "elastic_constants_GPa": {"C11": 106, "C12": 34.5, "C13": 37.3, "C33": 85.1, "C44": 32.5}, "density_g_per_cm3": 4.16, "hydrostatic_bulk_modulus_GPa": 56.8, "bulk_modulus_bounds_GPa": [56.8, 57.2], "shear_modulus_bounds_GPa": [32.2, 32.6], "universal_anisotropy_index": 0.07, "bulk_over_shear_modulus": 1.76, "young_moduli_along_x_y_z_GPa": [85.8, 85.8, 65.3], "linear_compressibilities_along_x_y_z_per_TPa": [5.22, 5.22, 7.17], "longitudinal_sound_speed_km_per_s": 4.91, "transverse_sound_speed_km_per_s": 2.79, "mean_sound_speed_km_per_s": 3.1, "debye_temperature_K": 324, "minimum_lattice_thermal_conductivity_W_per_m_K": 0.72}, "structure": {"cell": {"a": 10.244, "c": 6.107}, "sites": [["La", "6c", 0.1398, 0.3942, 0], ["Be", "2b", "1/3", "2/3", 0.4121], ["Sc", "2a", 0, 0, 0.2916], ["S", "2b", "1/3", "2/3", 0.7605], ["S", "6c", 0.082, 0.2292, 0.5438], ["S", "6c", 0.1141, 0.5938, 0.2819]], "relaxed_in": "r²SCAN", "starting_structure": "a calculated one from the Materials Project"}, "ground_state": {"method": "r²SCAN", "program": "dft", "energy_above_hull_meV_per_atom": 59, "magnetic_order": "none"}, "run_times": {"this_property": ["r²SCAN relaxation in a fixed cell for the elastic constants, 2 runs (24 atoms, 45 k-points, 5 steps): 1.7 to 2.1 min each on 4 vCPUs (Intel Xeon 6975P-C).", "r²SCAN relaxation in a fixed cell for the elastic constants, 2 runs (24 atoms, 45 k-points, 5 steps): 52 to 58 s each on 16 vCPUs (AMD EPYC).", "r²SCAN relaxation in a fixed cell for the elastic constants (24 atoms, 45 k-points, 3 steps): 4 s on one H100 GPU.", "Together these used 44 vCPU-minutes and 4 s of an H100."]}}